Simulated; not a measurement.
{"formula": "Li4Ca(BO3)2", "space_group": "Pnnm", "property": "elastic stiffness", "method": {"name": "r²SCAN, from the stresses under strains of about 1% with the atoms relaxed, at 0 K", "program": "dft", "known_error": "In our tests of r²SCAN on semiconductors and insulators without moments, the bulk modulus was typically 6% from the measured one (167 crystals), and the shear modulus 4%, mostly too high (57)."}, "notes": ["The constants are the independent ones, in Voigt's notation, with x along a and y in the plane of a and b.", "The first three moduli are a polycrystal's, as Hill's means of Reuss's and Voigt's bounds, and they give the sound speeds and the Debye temperature. The hydrostatic bulk modulus is a single crystal's, in the limit of zero pressure. The minimum conductivity is Cahill's estimate of what vibrations alone would carry in the same solid fully disordered, at high temperature, and isn't the crystal's.", "An elastically stable crystal can still have unstable vibrations.", "The remaining notes are on the crystal's structure and ground state.", "The gap in r²SCAN is typically 20 to 30% too narrow, by our tests."], "structure": {"cell": {"a": 8.055, "b": 9.211, "c": 3.464}, "sites": [["Li", "4g", 0.169, 0.4523, 0], ["Li", "4g", 0.4854, 0.8019, 0], ["Ca", "2a", 0, 0, 0], ["B", "4g", 0.2274, 0.7098, 0], ["O", "4g", 0.0711, 0.6499, 0], ["O", "4g", 0.2526, 0.8584, 0], ["O", "4g", 0.3647, 0.6188, 0]], "relaxed_in": "r²SCAN", "starting_structure": "a calculated one from the Materials Project"}, "values": {"bulk_modulus_GPa": 86.5, "shear_modulus_GPa": 38.5, "young_modulus_GPa": 101, "poisson_ratio": 0.31, "elastically_stable": true, "elastic_constants_GPa": {"C11": 158, "C12": 65.1, "C13": 61.5, "C22": 136, "C23": 60.7, "C33": 117, "C44": 28.1, "C55": 33.5, "C66": 65.0}, "density_g_per_cm3": 2.4, "hydrostatic_bulk_modulus_GPa": 85.7, "bulk_modulus_bounds_GPa": [85.7, 87.2], "shear_modulus_bounds_GPa": [36.8, 40.2], "universal_anisotropy_index": 0.48, "bulk_over_shear_modulus": 2.25, "young_moduli_along_x_y_z_GPa": [115, 95.3, 81.7], "linear_compressibilities_along_x_y_z_per_TPa": [2.79, 3.74, 5.13], "longitudinal_sound_speed_km_per_s": 7.58, "transverse_sound_speed_km_per_s": 4.01, "mean_sound_speed_km_per_s": 4.48, "debye_temperature_K": 622, "minimum_lattice_thermal_conductivity_W_per_m_K": 1.9}, "ground_state": {"method": "r²SCAN", "program": "dft", "energy_above_hull_meV_per_atom": 0, "magnetic_order": "none"}, "run_times": {"this_property": ["r²SCAN relaxation in a fixed cell for the elastic constants, 7 runs (26 atoms, 84 k-points): from 25 s (4 steps) to 77 s (6 steps) on 4 vCPUs, summing to 5.4 min."]}}